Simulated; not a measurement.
{"formula": "CaB4O7", "space_group": "P2_1/c", "property": "relaxed structure and ground state", "method": {"name": "r²SCAN0", "program": "dft", "in_general": "The crystal is relaxed with density functional theory in a plane-wave PAW code, using r²SCAN0, a hybrid of r²SCAN with a quarter of exact exchange, with spin. DFT starts from a learned potential's guess (PET-MAD or PET-OMat) where that lies near the starting structure, and from the starting structure too where the guess goes far. A few collinear magnetic orders are tried wherever a moment survives, and the relaxation keeps the starting symmetry unless such an order lowers it. All this is at 0 K, for perfectly ordered crystals, without zero-point energy, spin–orbit coupling, a Hubbard U or long-range dispersion forces. Here r²SCAN relaxes each crystal first and searches its magnetic orders. r²SCAN0 then relaxes it again on a coarser k-mesh, and its energy is corrected to the usual mesh by the change that r²SCAN shows between the two. In HSE06, where we tested it, that leaves an error of about 2 meV per atom in an insulator, and up to 20 in a metal. Where both functionals give a crystal no moments and a gap of over 0.15 eV, and r²SCAN shows that the coarser mesh displaces its structure, that is corrected in the same way."}, "values": {"volume_Å3_per_atom": 9.75, "density_g_per_cm3": 2.77, "formation_energy_eV_per_atom": -2.859, "band_gap_eV": 8.73, "least_direct_gap_eV": 8.73, "magnetic_order": "none"}, "structure": {"cell": {"a": 7.782, "b": 9.837, "c": 14.326, "beta": 121.41}, "sites": [["Ca", "4e", 0.0149, 0.1164, 0.3465], ["Ca", "4e", 0.3601, 0.0811, 0.0637], ["B", "4e", 0.0833, 0.5698, 0.681], ["B", "4e", 0.1265, 0.7097, 0.5505], ["B", "4e", 0.2235, 0.1089, 0.8016], ["B", "4e", 0.2247, 0.1789, 0.2088], ["B", "4e", 0.2754, 0.6725, 0.8679], ["B", "4e", 0.2901, 0.5853, 0.0346], ["B", "4e", 0.3011, 0.108, 0.6528], ["B", "4e", 0.4363, 0.7076, 0.5414], ["O", "4e", 0.0076, 0.1482, 0.9261], ["O", "4e", 0.0721, 0.0263, 0.802], ["O", "4e", 0.123, 0.6525, 0.0435], ["O", "4e", 0.1527, 0.249, 0.2629], ["O", "4e", 0.1978, 0.0471, 0.1785], ["O", "4e", 0.2181, 0.5774, 0.9158], ["O", "4e", 0.2178, 0.6699, 0.7608], ["O", "4e", 0.2598, 0.6373, 0.5381], ["O", "4e", 0.2687, 0.0384, 0.7241], ["O", "4e", 0.3097, 0.0542, 0.5696], ["O", "4e", 0.3155, 0.2483, 0.6624], ["O", "4e", 0.3882, 0.7194, 0.4275], ["O", "4e", 0.3999, 0.1108, 0.9099], ["O", "4e", 0.4672, 0.6644, 0.092]], "relaxed_in": "r²SCAN0", "starting_structure": "a measured one from the Crystallography Open Database", "before_relaxation": {"space_group": "P2_1/c", "cell": {"a": 7.85, "b": 9.95, "c": 14.381, "beta": 120.96}, "sites": [["Ca", "4e", 0.0176, 0.1179, 0.3476], ["Ca", "4e", 0.3633, 0.0809, 0.0667], ["B", "4e", 0.083, 0.568, 0.681], ["B", "4e", 0.131, 0.709, 0.551], ["B", "4e", 0.221, 0.108, 0.802], ["B", "4e", 0.224, 0.18, 0.208], ["B", "4e", 0.278, 0.673, 0.869], ["B", "4e", 0.29, 0.586, 0.035], ["B", "4e", 0.303, 0.106, 0.654], ["B", "4e", 0.436, 0.707, 0.541], ["O", "4e", 0.008, 0.147, 0.926], ["O", "4e", 0.069, 0.025, 0.802], ["O", "4e", 0.121, 0.654, 0.044], ["O", "4e", 0.149, 0.25, 0.261], ["O", "4e", 0.197, 0.049, 0.178], ["O", "4e", 0.219, 0.577, 0.916], ["O", "4e", 0.221, 0.668, 0.761], ["O", "4e", 0.259, 0.637, 0.538], ["O", "4e", 0.272, 0.037, 0.725], ["O", "4e", 0.31, 0.054, 0.57], ["O", "4e", 0.317, 0.248, 0.663], ["O", "4e", 0.386, 0.719, 0.426], ["O", "4e", 0.397, 0.11, 0.912], ["O", "4e", 0.471, 0.665, 0.093]]}}, "measured": ["The calculation began from the structure of COD 1531019 (Zayakina and Brovkin, Kristallografiya, 1977)."], "notes_on_the_results": {"notes": ["Relaxed CaB₄O₇: space group P2_1/c, 96 atoms in the primitive cell, 9.75 Å³ per atom, 2.77 g/cm³", "Neighbours: Ca1 has 8 O at 2.33 to 2.87 Å. Ca2 has 8 O (7 at 2.25 to 2.56 and 1 at 3.13 Å) [1 more O at 3.26 Å]. B1, B3, B6 and B8 have 4 O at 1.41 to 1.52 Å. B2, B4, B5 and B7 have 3 O at 1.34 to 1.39 Å. O1 and O13 have 2 B at 1.39 to 1.52 Å (117 to 129° apart) and 2 Ca at 2.40 to 2.60 Å. O2, O3, O4, O5, O6, O11 and O12 have 2 B at 1.35 to 1.52 Å (117 to 138° apart) and 1 Ca at 2.33 to 2.56 Å. O7 and O10 have 2 B at 1.34 to 1.46 Å (125 to 130° apart) and 1 Ca at 2.68 to 2.87 Å. O8 has 2 B at 1.34 and 1.52 Å (120° apart) and 1 Ca at 2.25 Å. O9 has 2 B at 1.36 and 1.50 Å (122° apart) and 2 Ca at 2.43 and 3.13 Å. O14 has 2 B at 1.41 Å (110° apart). The shortest Ca–B distance is 2.83 Å and Ca–Ca 3.84 Å.", "Formation energy: −2.859 eV per atom, from fcc Ca (space group Fm-3m), α-rhombohedral B (space group R-3m) and O₂ molecules.", "Magnetism: no moments.", "r²SCAN had relaxed the crystal to 9.88 Å³ per atom.", "Band gap (r²SCAN0): 8.73 eV, direct, at Γ. On this structure r²SCAN's gap is 6.41 eV, and direct."]}, "run_times": {"this_calculation": ["The learned potential PET-MAD, first guess at the structure, which DFT may not use (96 atoms): 63 s on 4 vCPUs (AMD EPYC).", "r²SCAN single point, 3 runs (96 atoms): from 21 s (12 k-points, spin-polarised) to 31 s (54 k-points) on 16 vCPUs (AMD EPYC), summing to 80 s.", "r²SCAN single point (96 atoms, 4 k-points): 23 s on 4 vCPUs (Intel Xeon).", "r²SCAN relaxation (96 atoms, 12 k-points, 6 steps): 23 s on 16 vCPUs (AMD EPYC).", "r²SCAN0 relaxation (96 atoms, 4 k-points, 6 steps): 1.8 min on 32 vCPUs (Intel Xeon).", "r²SCAN single point with band energies, 2 runs (96 atoms, 12 k-points): 24 s (bands at 5 k-points) and 85 s (bands at 55 k-points) on 16 vCPUs.", "r²SCAN0 single point (96 atoms, 8 k-points): 61 s on 32 vCPUs (AMD EPYC).", "Together these used 2.5 vCPU-hours."]}}